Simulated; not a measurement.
{"fragment": "Ir(cyclo[CCHCHCHCH])", "formula": "IrC5H4", "face": "Ir(211)", "about": "Part of a network of reactions for the thermal atomic layer deposition of Ir on itself. The slab was cut from the crystal at rev-vdW-DF2's lattice (a = 3.859 Å), and is 8.5 Å thick, with its lowest 50% of atoms held. It has (111) terraces three atoms wide, between (100) steps. In rev-vdW-DF2's tests of this slab with Cl, CO and an adatom, a finer k-mesh than the energies' moved an energy of adsorption by up to 0.008 eV (0.4%), a wider cell (where the site was the same) by 0.009 eV (0.5%), and more held layers by 0.02 eV (1.2%), where the percentages are of those energies' mean size.", "method": "Plane-wave PAW DFT. rev-vdW-DF2 made the structures and vibrations, from starts that learned potentials proposed, and r²SCAN+rVV10, optB88-vdW and RPBE are single points on those structures. optB88-vdW is close kin to rev-vdW-DF2, so their agreement shows little, and RPBE has no dispersion, so it binds large fragments too weakly. A star marks what is adsorbed. Each fragment is alone in its cell on a clean face, where a film that grows is crowded and rough. Energies are electronic, with no zero-point energy unless they say so. The slab is Ir72, with its lowest 36 atoms held, in a cell of 1.09 nm² by 25 Å, with a dipole correction. Its k-mesh is 2×2 shifted for structures and 3×3 shifted for energies, which are extrapolated from a Gaussian smearing of 0.2 eV. Each energy had a search for lower electronic states. rev-vdW-DF2's also tested for a magnet, and the other methods have spin only where it found one. Free molecules and solids were relaxed in rev-vdW-DF2 too, in cells and meshes of their own, and each method has one cutoff for them and the slab. Atoms count as bonded within 1.22 times the sum of their covalent radii plus 0.1 Å, and hollows of different stacking aren't told apart. Wavenumbers are with the slab held still, so by the reduced mass the stretch of a bond to one of its atoms is too low, by up to about half where that atom is much the lighter.", "search": "The learned potential PET-MAD relaxed 112 starts, which were made by docking it at random sites. It then tried 96 changes to the lowest. Another learned potential relaxed 144 more starts. DFT relaxed 5 of the proposed structures.", "known_errors": ["Against 9 binding energies of H, O and small molecules on Ru, Rh and Ir, derived from measurements, the mean absolute error was 0.33 eV (29% of the mean size) in rev-vdW-DF2, 0.49 (43%) in r²SCAN+rVV10, 0.33 (29%) in optB88-vdW and 0.29 (25%) in RPBE. In rev-vdW-DF2, all of them were too strong. RPBE's error is mostly that of NH₃ and two alkanes, which it binds too weakly or not at all. In rev-vdW-DF2, 7 differences between them of over 0.2 eV (0.61 on average) were 25% off, and 100% had the right sign. So rev-vdW-DF2 missed our pass mark (0.2 eV and 25%, with differences under 50% off and 85% right in sign). Trends between faces are barely tested. No measured case had a halogen, a precursor or a large ligand, or was on Mo or a compound.", "In all 26 whole reactions that were checked against tabulated enthalpies (of metal halides, carbonyls and RuO₄), all four methods put the way from the gaseous precursor to the film too far uphill, by a mean 1.6 to 1.9 eV a molecule (47% to 57% of the mean size). Their spread doesn't show this error, and how it's shared among the steps is unknown.", "A random 75 early fragments were searched again, about three times as hard and from another seed. In rev-vdW-DF2 that found a state over 0.1 eV lower (3% of a mean formation energy) in 6 of them, by at most 0.8 eV. The larger ones among them had had about 50 to 65 starts on PET-MAD, where later ones have 112."], "first_starts_that_became_something_else_on_PET-MAD": {"Ir(CHCHCHCHC)*": 5, "Ir(CHCHCHCH)C*": 1, "Ir(cyclo[CCHCCHCH])* + H*": 1}, "formation_energy_eV": {"reaction": "Ir(solid) + 5 CH4(g) → Ir(cyclo[CCHCHCHCH])* + 8 H2(g)", "rev-vdW-DF2": 4.28, "r²SCAN+rVV10": 4.71, "optB88-vdW": 4.42, "RPBE": 5.99, "range": "1.71 eV, 35% of their mean size (0.43 eV without RPBE)", "signs": "agree"}, "in_rev-vdW-DF2": {"bonded": "Ir to 5 Ir; C to 1 Ir (×5)", "bonds_to_the_slab_Å": {"Ir1–Ir(s)": [2.57, 2.58, 2.63, 2.7, 2.7], "C2–Ir(s)": [2.13], "C3–Ir(s)": [2.23], "C5–Ir(s)": [2.23], "C7–Ir(s)": [2.23], "C9–Ir(s)": [2.23]}, "own_bonds_Å": {"Ir1–C2": 2.14, "C2–C3": 1.51, "C3–C5": 1.44, "C5–C7": 1.47, "C2–C9": 1.51, "C7–C9": 1.44}, "bader_charge_e": -0.24, "bader_charges_e": {"Ir1": 0.09, "C2": -0.25, "C3": -0.09, "C5": -0.09, "C7": -0.09, "C9": -0.1}, "work_function_eV": {"clean": 5.53, "with_it": 4.79}, "d_band_centre_of_the_bonded_atoms_when_clean_eV": -2.05, "largest_move_of_a_slab_atom_Å": 0.12, "wavenumbers_cm-1": "104 111 128 154 205 231 328 375 386 565 609 743 757 786 788 837 865 923 965 981 1036 1061 1211 1270 1300 1339 3080 3082 3097 3108", "poses_and_their_eV_above_it_on_the_structures_mesh": [["Ir to 5 Ir; C to 1 Ir (×5)", 0.0], ["Ir to 5 Ir; C to 2 Ir; C to 1 Ir", 0.17], ["Ir to 5 Ir; C to 1 Ir (×5)", 0.25], ["Ir to 5 Ir; C to 1 Ir", 0.31], ["Ir to 5 Ir; C to 1 Ir (×5)", 0.36]], "structure_Å": "Ir1 0.00 0.00 0.77; C2 1.29 1.58 1.42; C3 2.74 1.49 1.80; H4 3.22 0.55 2.06; C5 3.22 2.78 2.23; H6 4.11 2.95 2.83; C7 2.08 3.72 2.22; H8 2.07 4.62 2.83; C9 0.92 2.99 1.80; H10 -0.11 3.27 2.06; Ir(s) 1.12 -0.89 -1.38; Ir(s) -1.09 0.92 -1.38; Ir(s) 1.37 1.69 -0.71; Ir(s) -2.45 -0.87 0.05; Ir(s) -0.36 -2.58 0.05; Ir(s) 3.81 2.45 0.10; Ir(s) 1.64 4.22 0.10"}, "notes_on_the_results": {"doubts": ["It has a ring that lies on the slab, and holds its Ir by only one carbon, so it's well on the way to splitting."]}, "run_times": ["a search for a fragment's poses with the learned potential PET-MAD (82 atoms): 742 s on 16 vCPUs (AMD EPYC).", "relaxations with a learned potential, and not DFT (82 atoms): 23 s on one shared H100.", "rev-vdW-DF2 relaxation of a slab, 6 runs (72 to 82 atoms): 37 to 457 s each on 16 vCPUs (AMD EPYC, Intel Xeon).", "rev-vdW-DF2 single point on a slab, with a search for lower electronic states, 3 runs (72 to 82 atoms): 23 to 950 s each on 16 vCPUs (AMD EPYC, Intel Xeon).", "r²SCAN+rVV10 single point on a slab, with a search for lower electronic states, 2 runs (72 to 82 atoms): 120 to 305 s each on 16 vCPUs (AMD EPYC).", "optB88-vdW single point on a slab, with a search for lower electronic states, 2 runs (72 to 82 atoms): 48 to 112 s each on 16 vCPUs (AMD EPYC, Intel Xeon).", "RPBE single point on a slab, with a search for lower electronic states, 2 runs (72 to 82 atoms): 37 to 46 s each on 16 vCPUs (AMD EPYC).", "rev-vdW-DF2 force constants of an adsorbate by finite differences in the DFT code, 2 runs (82 atoms): 539 to 681 s each on 16 vCPUs (AMD EPYC)."]}